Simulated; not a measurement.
{"formula": "V2Co2Ir2ZnAl", "space_group": "P-4m2", "property": "magnetic ground state among collinear orders", "method": {"name": "r²SCAN", "program": "dft", "known_error": "On metals of V to Ni other than oxides and halides in our tests, it told rightly whether a magnet has a net moment or is an antiferromagnet in 82 of 96, made strong magnets' net moments 14% too large on average, and gave moments to 13 of 22 that have no magnetic order. Its competing phases and elements may have used any of our builds. Put on one zero, their energies agreed within 0.13 meV per atom in nine of ten, but about one magnetic run in fifty ended in another state."}, "notes": ["The moments are spins alone, and a site's is that within a sphere whose radius is about 0.4 of its atom's shortest bond.", "The values with spin–orbit coupling rest on a further run, with no atom moved and the spins started along c. All the others leave it out.", "Plain r²SCAN's moments in the antiferromagnetic metals that we tested were about right where the measured ones are large, but 1 to 2 μB too high where those are about 2 μB or less. Plain r²SCAN also gives moments, small or large, to many metals that have no magnetic order."], "caution": "Some of these results are doubtful; see the notes after them.", "structure": {"cell": {"a": 4.174, "c": 5.912}, "sites": [["V", "1a", 0, 0, 0], ["V", "1c", 0.5, 0.5, 0.5], ["Co", "2g", 0, 0.5, 0.2462], ["Ir", "2g", 0, 0.5, 0.7434], ["Zn", "1b", 0.5, 0.5, 0], ["Al", "1d", 0, 0, 0.5]], "relaxed_in": "r²SCAN", "starting_structure": "a calculated one from the Open Quantum Materials Database"}, "values": {"magnetic_order": "antiferromagnetic", "kind_of_order_is_decided_in_this_method": true, "net_moment_μB_per_formula_unit": 0.0, "site_moments_μB": {"Co": [1.63, -1.63], "Ir": [0.05, -0.05]}, "with_spin_orbit": {"sizes_of_spin_moments_μB": {"Co": 1.63}}, "without_it_on_the_same_k_points": {"sizes_of_spin_moments_μB": {"Co": 1.63}}, "list_of_orders": [{"order": "the ground state's order (spins opposed in all of the Co–Co pairs at 4.15 Å, none at 4.17 Å, all at 4.21 Å and none at 5.91 Å)", "energy_meV_per_magnetic_atom": -11.3}, {"order": "spins opposed in half of the Co–Co pairs at 4.15 Å, all at 4.17 Å, half at 4.21 Å and none at 5.91 Å", "energy_meV_per_magnetic_atom": -10.7}, {"order": "parallel spins", "energy_meV_per_magnetic_atom": 0}, {"order": "spins opposed in all of the Co–Co pairs at 4.15 Å, none at 4.17 Å, none at 4.21 Å and 1/3 at 5.91 Å", "energy_meV_per_magnetic_atom": 8.6}]}, "ground_state": {"method": "r²SCAN", "program": "dft", "energy_above_hull_meV_per_atom": 0}, "notes_on_the_results": {"notes": ["By their coarse meshes of k-points, the list's energies can be several meV off.", "Spins are opposed in all of the Co–Co pairs at 4.15 Å and in none at 4.17 Å. The spins form alternating (001) layers, 3.0 Å apart.", "This is the lowest state found from nine collinear starts. The list's distances and energies, per Co, are from rougher runs with fewer k-points, on the structure relaxed from parallel spins. With the full k-points, and relaxed only where that promised a gain, this state lies 10.9 meV per Co below parallel spins. Relaxing this order promised next to no gain, so its structure is the one to which the parallel start relaxed. The list leaves out further states, from +15.4 up."]}}